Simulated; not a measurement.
{"formula": "ScInSe2", "space_group": "R3m", "property": "point defect", "of": {"defect": "Se vacancy", "site": ["Se", "3a", 0, 0, 0.6007]}, "method": {"name": "r²SCAN+rVV10 supercell at one k-point, searched from several starting structures in PBEsol, corrected for its size, and set against HSE06's band edges", "program": "VASP 6.6.1, with our DFT code for the band edges and the permittivity, and pydefect 0.10.1 for the correction", "known_error": "Seven anion vacancies' levels were 0.6 eV from measured ones on average; formation energies were 0.5 eV off for Schottky and Frenkel pairs, nearly all in halides, and a like calculation of neutral oxygen vacancies was 0.8 eV off; those tests had no host whose gap r²SCAN closes."}, "caution": "Some of these results are doubtful; see the notes after them.", "values": {"host_band_gap_eV": 0.4, "stable_charges": [2, 1, 0], "further_charges_may_be_stable": true, "transition_levels": [{"charges": "+2/+1", "above_valence_band_eV": 0.39, "below_conduction_band_eV": 0.01, "kind": "shallow donor"}, {"charges": "+1/0", "above_valence_band_eV": 0.39, "below_conduction_band_eV": 0.0, "kind": "shallow donor"}], "formation_energy_with_fermi_level_at_valence_band_top_eV": {"+2": 2.29, "+1": 2.67, "0": 3.07}, "formation_energy_with_fermi_level_in_mid_gap_eV": 2.68, "growth_for_these_energies": {"favours_the_defect": "most", "chemical_potentials_from_elements_at_0_K_eV": {"Se": -1.31}, "in_equilibrium_with": ["the phases into which the crystal would decompose, in its place", "elemental In", "solid InSe from the Materials Project"]}}, "structure": {"cell": {"a": 3.869, "c": 23.192}, "sites": [["Sc", "3a", 0, 0, 0], ["In", "3a", 0, 0, 0.168], ["Se", "3a", 0, 0, 0.3999], ["Se", "3a", 0, 0, 0.6007]], "relaxed_in": "r²SCAN+rVV10", "starting_structure": "a calculated one from the Alexandria database"}, "ground_state": {"method": "r²SCAN+rVV10", "program": "our DFT code", "energy_above_hull_meV_per_atom": 46, "magnetic_order": "none"}, "notes_on_the_results": {"notes": ["Charges from +2 to 0 were calculated, in a supercell of 48 atoms whose images lie 11.2 Å apart. There, at one mean-value k-point, away from Γ, VASP relaxed seven defect structures with PBEsol, and then, with r²SCAN+rVV10, the best at each charge that the defect held. A relaxation stops, often at its first step in the second functional, once it is predicted to gain under 4 meV more in the first or 8 meV in the second, and that gain is counted. One that runs out of steps may have up to 50 meV left. The size correction (after Kumagai and Oba) uses a static permittivity of 31 to 83 by axis. That permittivity may not be converged. Of two sites it is on the one that is lowest at a charge of +2, by 0.02 eV in PBEsol. Its other charges were started only there, and on another site its levels may differ.", "Aligned by the mean electrostatic potential, HSE06's valence-band top lies 0.08 eV below r²SCAN+rVV10's, and its conduction-band bottom 0.24 eV above r²SCAN+rVV10's, whose gap is 0.08 eV with the supercell's settings. Unless it is said below, a deep level stays put while those edges move, so its depth changes by that edge's shift.", "The level (+2/+1) is shallow: no deeper state of its electron was found by a search that began in PBEsol, and a hydrogen-like model with a calculated band mass of 0.38 free-electron masses binds it by roughly 0.011 eV. The level (+1/0) is shallow: no deeper state of its electron was found by a search that began in PBEsol, and a hydrogen-like model with a calculated band mass of 0.38 free-electron masses binds it by under 0.01 eV.", "At a charge of +2, its 3 nearest Sc (at first 2.71 Å away) move about 0.3 Å outwards, and its 3 nearest In (at first 3.21 Å away) move about 0.1 Å outwards.", "These energies put the crystal 46 meV per atom above its competing phases of other formulas, so it is taken as level with them, which narrows the chemical potentials' range or fixes them.", "No run was made at a negative charge, since the search stops where PBEsol shows no level of the defect's own for more electrons, so such a state isn't ruled out.", "With the Fermi level at the conduction-band bottom, In on Se's site and a distant vacancy of In together cost 2.2 eV less, so there this vacancy may turn into such a pair.", "The remaining notes are on the crystal's structure and ground state.", "Another structure of this formula, one built by analogy with a form of TlScSe₂, in space group R-3m, lies 10 meV per atom below the crystal.", "In r²SCAN+rVV10, a gap as narrow as this crystal's is often half the real one, or less."]}, "run_times": {"this_property": ["Our DFT code, r²SCAN single point, 3 runs (4 atoms): from 7 s (100 k-points) to 36 s (2,646 k-points) on 4 vCPUs (AMD EPYC), summing to 52 s.", "Our DFT code, r²SCAN single point with band energies, 3 runs (4 atoms, 256 k-points): from 11 s (bands at 19 k-points) to 20 s (bands at 151 k-points) on 4 vCPUs (AMD EPYC), summing to 43 s.", "Our DFT code, HSE06 single point with band energies (4 atoms, 196 k-points, bands at 2 k-points): 53 s on 16 vCPUs (AMD EPYC).", "Our DFT code, r²SCAN single point with band energies (4 atoms, 256 k-points, bands at 4 k-points): 7 s on 4 vCPUs (AMD EPYC).", "Our DFT code, r²SCAN DFPT Γ-point phonons, permittivity and Born charges with their ground state (4 atoms, 256 k-points, 500-point k-mesh for the density and further k-points of its own for the field's response): 35 s on 16 vCPUs (AMD EPYC).", "Our DFT code, r²SCAN DFPT Γ-point phonons with their ground state (4 atoms, 1,323 k-points): 27 s on 16 vCPUs (AMD EPYC).", "pydefect, finite-size charge corrections, 5 runs: 2 s each on 4 vCPUs (Intel Xeon), summing to 10 s.", "Its runs, timed or not, include those on the perfect crystal, and any on an element, but not those behind its hull of competing phases."]}}